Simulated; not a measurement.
{"formula": "SnB2O3F2", "space_group": "P31m", "property": "point defect", "of": {"defect": "Co on Sn's site"}, "method": {"name": "r²SCAN+rVV10 supercell at one k-point, searched from several starting structures in PBEsol, corrected for its size, and set against HSE06's band edges", "program": "VASP 6.6.1, with our DFT code for the band edges and the permittivity, and pydefect 0.10.1 for the correction", "known_error": "Twenty-nine levels of Ti to Cu, nearly all in tetrahedral semiconductors, were 0.2 eV from measured ones on average, but both in gaps of over 3.5 eV were 0.8 too high; formation energies were 0.5 eV off for Schottky and Frenkel pairs, nearly all in halides, and a like calculation of neutral oxygen vacancies was 0.8 eV off."}, "notes": ["Charges from +3 to −3 were calculated, in a supercell of 96 atoms whose images lie 10.1 Å apart. There, at one mean-value k-point, away from Γ, VASP relaxed 40 defect structures with PBEsol, and then, with r²SCAN+rVV10, the best at each charge that the defect held. A relaxation stops, often at its first step in the second functional, once it is predicted to gain under 4 meV more in the first or 8 meV in the second, and that gain is counted. One that runs out of steps may have up to 50 meV left. The size correction (after Kumagai and Oba) uses a static permittivity of 8.9 to 12.7 by axis.", "Only the nearest neighbours are listed, so longer bonds may be left out.", "The remaining notes are on the crystal's structure and ground state.", "The gap in r²SCAN+rVV10 is typically 20 to 30% too narrow, by our tests."], "caution": "Some of these results are doubtful; see the notes after them.", "structure": {"cell": {"a": 4.497, "c": 4.67}, "sites": [["Sn", "1a", 0, 0, 0], ["B", "2b", "1/3", "2/3", 0.4104], ["O", "3c", 0.3924, 0, 0.3059], ["F", "2b", "1/3", "2/3", 0.7148]], "relaxed_in": "r²SCAN+rVV10", "starting_structure": "a calculated one from the Open Quantum Materials Database"}, "values": {"stable_charges": null, "transition_levels": null, "formation_energy_with_fermi_level_at_valence_band_top_eV": null, "formation_energy_with_fermi_level_in_mid_gap_eV": null}, "ground_state": {"method": "r²SCAN+rVV10", "program": "our DFT code", "energy_above_hull_meV_per_atom": 0, "magnetic_order": "none"}, "notes_on_the_results": {"notes": ["The band edges are HSE06's, by our DFT code, 5.8 eV apart. Aligned by the mean electrostatic potential, HSE06's valence-band top lies 0.50 eV below r²SCAN+rVV10's, and its conduction-band bottom 0.32 eV above r²SCAN+rVV10's, whose gap is 4.99 eV with the supercell's settings. These values leave out spin–orbit coupling, which narrows the ground state's gap by 0.05 eV. Unless it is said below, a deep level stays put while those edges move, so its depth changes by that edge's shift.", "The defect's levels aren't settled, since at a charge of +3, 0 and −3 a run didn't finish or didn't settle.", "The study goes on without counting those runs of the defect, so none of the numbers below is settled. That leaves no calculated state at a charge of +3, though one there may be stable. It may lie far lower, so any formation energy below may be far too high, and any charge beyond those that were calculated is a guess. As the Fermi level rises through the gap, the defect's charge goes from 0 to −1, then −2, then −3. (0/−1) lies 3.44 eV above the valence-band top and 2.36 eV below the conduction-band bottom. (−1/−2) lies 5.09 eV above the valence-band top and 0.71 eV below the conduction-band bottom. (−2/−3) lies 5.74 eV above the valence-band top and 0.06 eV below the conduction-band bottom.", "At a charge of 0, with three unpaired electrons and 93% of the atoms' spin on one Co, it has 3 O at 1.96 Å, where Sn had 3 O at 2.27 Å, and lies 0.6 Å off the site. At a charge of −1, with two unpaired electrons and 98% of the atoms' spin on one Co, it has 3 O at 2.05 Å, where Sn had 3 O at 2.27 Å, and lies 0.5 Å off the site. At a charge of −2, with one unpaired electron and 80% of the atoms' spin on one Co, it has 3 O at 1.94 to 1.98 Å, where Sn had 3 O at 2.27 Å, and lies 1.5 Å off the site. At a charge of −3, with two unpaired electrons and 86% of the atoms' spin on one Co, it has 2 O at 1.96 to 2.37 Å and 1 F at 2.02 Å, where Sn had 3 O at 2.27 Å (of which 2 O are now 2.94 to 3.69 Å away), and lies 1.8 Å off the site.", "Formation energy, not settled: 0.80 eV with the Fermi level in mid-gap (0.80 eV at the valence-band top and −2.34 eV at the conduction-band bottom), under the conditions of growth that favour the defect most, with chemical potentials, counted from the elements at 0 K, of 0.00 eV for Co and −0.85 eV for Sn, in equilibrium with solid B₂O₃ from the Materials Project and solid CoF₂ from the Materials Project. Where the energy is below zero, the defect would form until it had moved the Fermi level.", "At a charge of −1 the defect can capture a hole from the valence-band top, which frees 3.44 eV. Its luminescence isn't settled, since its levels aren't, so these numbers are only for information. The atoms then move, by 1.7 amu^½ Å in mass-weighted distance, and give 1.00 eV to phonons, so the emission peaks at 2.44 eV. Of that relaxation, 0.44 eV is the correction for the cell's size, mostly for the ions' polarisation beyond it. The motion and its forces are only those within the cell. By the forces that set off that motion, the phonons' mean energy is 90 meV, and so the Huang–Rhys factor is 11. That makes the band 0.71 eV wide at half its height in the cold, and 0.73 eV at 300 K. The two states' parabolas cross 1.5 eV up, which is the classical barrier to capture without light. Any error in HSE06's gap passes into these energies.", "At a charge of +3, +1, 0, −1 and −3 at least one starting structure didn't settle, or rearranged the whole cell, and is left out. Where Co has a partly filled d or f shell, its levels are less sure, since r²SCAN misplaces such a shell. At a charge of +1 a state with four unpaired electrons lay lowest in PBEsol, but had some of its charge in a band. So the one that was kept, with no unpaired electrons, may be an excited state, and that charge more stable than it seems. That near the conduction-band bottom, and at so high a charge, (−2/−3) may not lie in the gap at all, given the error of the correction for the cell's size."]}, "run_times": {"this_property": ["Our DFT code, r²SCAN single point (8 atoms, 5×5×5 k-mesh): 3 s on 4 vCPUs (Intel Xeon 6975P-C).", "Our DFT code, r²SCAN single point (8 atoms, 648 k-points): 11 s on 4 vCPUs (Intel Xeon).", "Our DFT code, r²SCAN single point with band energies, 3 runs (8 atoms): from 6 s (5×5×5 k-mesh, bands at 24 k-points) to 11 s (5×5×5 k-mesh, bands at 108 k-points) on 4 vCPUs (Intel Xeon), summing to 24 s.", "Our DFT code, HSE06 single point with band energies (8 atoms, 81 k-points, bands at 3 k-points): 16 s on 16 vCPUs (Intel Xeon).", "Our DFT code, r²SCAN DFPT Γ-point phonons, permittivity and Born charges with their ground state (8 atoms, 5×5×5 k-mesh, further k-points of its own for the field's response): 33 s on 4 vCPUs (Intel Xeon).", "pydefect, finite-size charge corrections, 33 runs: 1 to 3 s each on 4 vCPUs, summing to 77 s.", "Its runs, timed or not, include those on the perfect crystal, and any on an element, but not those behind its hull of competing phases."]}}